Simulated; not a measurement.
{"material": "Nb(110) on Ta-ended Ta₂N(10−11) (ε-Fe₂N structure)", "family": "metal films on conducting carbides and nitrides", "design": {"metal": "Nb(110)", "substrate": "Ta2N(10-11):Ta"}, "interface": "Nb(110) on Ta-ended Ta₂N(10−11) (ε-Fe₂N structure)", "metal_structure": "bcc", "model": "A clean film on a clean face, at 0 K. It is strained to a common cell with at least six of its atoms to a layer, and never to a smaller one or a multiple of that, even where the two lattices match, so it usually meets the face at many different sites. The work of adhesion is the work to part them, or twice the metal's surface energy if that is less. The contact angle follows from it by the Young–Dupré equation.", "method": "r²SCAN+rVV10 with PAW at 450 eV, in the DFT code. The learned potential PET-MAD searched for the face's reconstruction and the film's placing, and DFT relaxed the lowest that it found, with the ceramic's lower half held and the film's outer layers rigid. There is no dipole correction. Each material's crystal and surface energy, and an insulator's band edges, were calculated once beforehand, and aren't among this design's timed runs.", "check_against_measurements": {"summary": "The work of adhesion was compared with published wetting, mostly read at second hand (Samsonov 1980, Xiao 1996, Nicholas 1998, Frage 2002, and others). Nearly all is of liquid drops, whose works were divided by 0.78, the median ratio of the liquids' measured tensions to the calculated surface energies. Only six pairs on these crystals were scored, too few for a verdict. Changes between Ag, Cu, Co and Ni on TiN were 0.89 J/m² off, against 1.68 for predicting none. The one change of substrate was 2.7 J/m² off, against a single doubtful angle for Co on ZrN, so the least change is supported only for a change of metal. On TiN and TiC, Ag, Cu, Co and Sn came out 0.5 to 1.2 J/m² too high. Pairs that reacted in the laboratory or were disputed were left out, though some are allowed here, such as Co on TiC. The angle was not scored, and the height is unchecked. Those six are all on the rock salt structure. Two that were found later, Cu on Mo₂C and Ag on Ti₂SnC, were missed by 0.1 and 0.2 J/m². The second was calculated to wet fully, so its value is just twice silver's surface energy. The other structures are unchecked, as are films of Sb, Bi and compounds.", "properties": {"work of adhesion": {"bar": "missed, with an error in a change of 1.30 J/m² where at most 0.45 was allowed, on 4 independent changes where 8 were needed", "least_change_taken_as_resolved": "1.5 J/m²"}}}, "warnings": ["This face's ending names its highest atoms, or an ionic crystal's highest cation, which needn't make up its whole outer plane."], "caution": "Some of these results are doubtful; see the notes after them.", "work_of_adhesion_J_per_m2": 4.55, "work_to_part_J_per_m2": 4.55, "work_to_part_before_sides_relax_J_per_m2": 6.38, "work_to_part_by_PET_MAD_J_per_m2": 3.98, "given_back_as_sides_relax_J_per_m2": {"film": 1.63, "ceramic": 0.2}, "contact_angle_degrees": 33, "metal_surface_energy_J_per_m2": 2.48, "ceramic_surface_energy_mean_of_both_faces_J_per_m2": 3.28, "first_layer_above_highest_ceramic_atom_angstrom": 1.56, "first_layer_to_nearest_ceramic_atom": {"Nb–Ta": {"least_angstrom": 2.59, "mean_angstrom": 2.8, "film_atoms": 14, "film_atoms_near_the_least": 12, "near_means_within_angstrom": 0.35}, "Nb–N": {"least_angstrom": 2.21, "mean_angstrom": 3.52, "film_atoms": 14, "film_atoms_near_the_least": 3, "near_means_within_angstrom": 0.35}}, "in_the_top_angstrom_of_a_cell_of_the_bare_face": "3 Ta", "area_angstrom2": 106.4, "film_principal_strains": [0.0086, -0.0191], "angle_as_laid_between_film_shortest_in_plane_bond_and_face_shortest_repeat_degrees": 20.0, "k_mesh": [4, 2, 1], "crystals": ["Ta₂N is indexed in P-31m, with a = 5.279 Å, c = 4.921 Å, as DFT relaxed it. It started from the Materials Project's entry mp-1079438, which PET-MAD relaxed first."], "structure_relaxed_by_PET_MAD": {"cell_angstrom": [[5.286, 4.913, 0.0], [-11.078, 9.826, 0.0], [0.0, 0.0, 29.037]], "elements": ["Ta", "Ta", "Ta", "Ta", "Ta", "Ta", "Ta", "Ta", "Ta", "N", "N", "N", "Ta", "Ta", "Ta", "N", "N", "N", "Ta", "Ta", "Ta", "N", "N", "N", "Ta", "Ta", "Ta", "Ta", "Ta", "Ta", "Ta", "Ta", "Ta", "Ta", "Ta", "Ta", "N", "N", "N", "Ta", "Ta", "Ta", "N", "N", "N", "Ta", "Ta", "Ta", "N", "N", "N", "Ta", "Ta", "Ta", "Ta", "Ta", "Ta", "Ta", "Ta", "Ta", "Ta", "Ta", "Ta", "N", "N", "N", "Ta", "Ta", "Ta", "N", "N", "N", "Ta", "Ta", "Ta", "N", "N", "N", "Ta", "Ta", "Ta", "Nb", "Nb", "Nb", "Nb", "Nb", "Nb", "Nb", "Nb", "Nb", "Nb", "Nb", "Nb", "Nb", "Nb", "Nb", "Nb", "Nb", "Nb", "Nb", "Nb", "Nb", "Nb", "Nb", "Nb", "Nb", "Nb", "Nb", "Nb", "Nb", "Nb", "Nb", "Nb", "Nb", "Nb", "Nb", "Nb", "Nb", "Nb", "Nb", "Nb", "Nb", "Nb", "Nb", "Nb", "Nb", "Nb", "Nb", "Nb", "Nb", "Nb", "Nb", "Nb", "Nb", "Nb", "Nb", "Nb"], "positions_angstrom": [[-3.815, 8.124, 14.664], [-2.151, 3.062, 14.674], [-5.881, 12.833, 14.701], [-6.661, 7.734, 14.165], [0.304, 7.752, 14.147], [2.37, 2.884, 14.133], [-3.775, 10.85, 13.615], [-1.912, 5.857, 13.765], [0.067, 0.948, 13.775], [-1.673, 10.671, 13.38], [0.204, 5.741, 13.459], [-8.882, 10.694, 13.439], [-4.845, 5.67, 13.088], [2.329, 5.685, 13.063], [-6.751, 10.606, 13.025], [-3.351, 7.177, 12.811], [-1.434, 2.242, 12.821], [-5.28, 12.129, 12.77], [-9.096, 8.738, 12.604], [-1.909, 8.735, 12.515], [-0.0, 3.788, 12.631], [-6.961, 8.636, 12.219], [0.225, 8.626, 12.2], [2.155, 3.725, 12.194], [-4.826, 8.493, 11.945], [-2.927, 3.572, 11.942], [-6.76, 13.433, 11.947], [-7.174, 6.659, 11.385], [0.033, 6.615, 11.412], [-9.11, 11.542, 11.418], [-2.879, 6.426, 10.878], [-0.954, 1.521, 10.884], [-4.818, 11.35, 10.856], [-7.182, 9.468, 10.242], [0.034, 9.467, 10.238], [1.961, 4.549, 10.248], [-5.033, 9.366, 9.996], [-3.102, 4.453, 9.996], [4.115, 4.453, 9.996], [-10.112, 9.261, 9.728], [-2.895, 9.261, 9.728], [-0.965, 4.348, 9.728], [-1.424, 10.784, 9.438], [0.506, 5.871, 9.438], [-8.641, 10.784, 9.438], [-5.249, 7.405, 9.107], [1.968, 7.405, 9.107], [-7.18, 12.318, 9.107], [-3.124, 7.325, 8.883], [-1.193, 2.412, 8.883], [-5.054, 12.238, 8.883], [-2.916, 12.102, 8.646], [-0.985, 7.188, 8.646], [0.946, 2.275, 8.646], [-3.265, 5.369, 8.083], [3.951, 5.369, 8.083], [-5.196, 10.282, 8.083], [-1.098, 9.999, 7.452], [0.833, 5.086, 7.452], [-8.314, 9.999, 7.452], [-3.331, 8.173, 6.89], [-1.4, 3.26, 6.89], [-5.261, 13.086, 6.89], [-8.413, 8.068, 6.614], [-1.196, 8.068, 6.614], [0.734, 3.155, 6.614], [-6.277, 8.058, 6.505], [0.939, 8.058, 6.505], [2.87, 3.144, 6.505], [-4.723, 9.529, 6.042], [-2.792, 4.616, 6.042], [4.425, 4.616, 6.042], [-3.233, 11.056, 5.957], [-1.303, 6.143, 5.957], [0.628, 1.229, 5.957], [-6.467, 6.242, 5.5], [0.75, 6.242, 5.5], [-8.397, 11.155, 5.5], [-4.422, 5.922, 5.64], [2.795, 5.922, 5.64], [-6.352, 10.836, 5.64], [3.276, 5.643, 16.126], [0.62, 5.057, 15.578], [-1.743, 4.26, 16.92], [0.859, 7.745, 16.7], [-1.954, 7.035, 16.411], [-4.299, 5.505, 15.98], [-1.602, 9.836, 15.506], [-5.579, 7.943, 16.747], [-8.457, 7.222, 16.336], [-5.391, 10.52, 16.078], [-8.196, 10.085, 15.486], [-10.406, 9.324, 16.821], [-7.869, 12.776, 16.706], [0.402, 2.248, 16.338], [-0.787, 0.046, 18.896], [1.801, 3.95, 18.769], [-0.727, 2.832, 18.951], [1.942, 6.779, 18.832], [-0.734, 5.83, 18.863], [-3.532, 4.736, 18.909], [-0.928, 8.551, 18.793], [-3.635, 7.436, 18.826], [-6.366, 6.284, 18.69], [-3.711, 10.108, 18.63], [-6.482, 9.224, 18.86], [-9.039, 8.054, 18.956], [-6.363, 11.983, 18.826], [-9.093, 10.967, 18.805], [3.193, 5.859, 21.207], [0.514, 4.806, 21.207], [-2.166, 3.753, 21.207], [0.441, 7.614, 21.207], [-2.238, 6.561, 21.207], [-4.917, 5.508, 21.207], [-2.31, 9.368, 21.207], [-4.989, 8.316, 21.207], [-7.668, 7.263, 21.207], [-5.062, 11.123, 21.207], [-7.741, 10.07, 21.207], [-10.42, 9.017, 21.207], [-7.813, 12.878, 21.207], [0.586, 1.999, 21.207], [-0.717, 0.068, 23.537], [1.889, 3.929, 23.537], [-0.79, 2.876, 23.537], [1.817, 6.736, 23.537], [-0.862, 5.684, 23.537], [-3.541, 4.631, 23.537], [-0.934, 8.491, 23.537], [-3.614, 7.438, 23.537], [-6.293, 6.385, 23.537], [-3.686, 10.246, 23.537], [-6.365, 9.193, 23.537], [-9.044, 8.14, 23.537], [-6.437, 12.0, 23.537], [-9.116, 10.948, 23.537]]}, "structure_relaxed_by_DFT": {"cell_angstrom": [[5.286, 4.913, 0.0], [-11.078, 9.826, 0.0], [0.0, 0.0, 29.037]], "elements": ["Ta", "Ta", "Ta", "Ta", "Ta", "Ta", "Ta", "Ta", "Ta", "N", "N", "N", "Ta", "Ta", "Ta", "N", "N", "N", "Ta", "Ta", "Ta", "N", "N", "N", "Ta", "Ta", "Ta", "Ta", "Ta", "Ta", "Ta", "Ta", "Ta", "Ta", "Ta", "Ta", "N", "N", "N", "Ta", "Ta", "Ta", "N", "N", "N", "Ta", "Ta", "Ta", "N", "N", "N", "Ta", "Ta", "Ta", "Ta", "Ta", "Ta", "Ta", "Ta", "Ta", "Ta", "Ta", "Ta", "N", "N", "N", "Ta", "Ta", "Ta", "N", "N", "N", "Ta", "Ta", "Ta", "N", "N", "N", "Ta", "Ta", "Ta", "Nb", "Nb", "Nb", "Nb", "Nb", "Nb", "Nb", "Nb", "Nb", "Nb", "Nb", "Nb", "Nb", "Nb", "Nb", "Nb", "Nb", "Nb", "Nb", "Nb", "Nb", "Nb", "Nb", "Nb", "Nb", "Nb", "Nb", "Nb", "Nb", "Nb", "Nb", "Nb", "Nb", "Nb", "Nb", "Nb", "Nb", "Nb", "Nb", "Nb", "Nb", "Nb", "Nb", "Nb", "Nb", "Nb", "Nb", "Nb", "Nb", "Nb", "Nb", "Nb", "Nb", "Nb", "Nb", "Nb"], "positions_angstrom": [[-3.85, 8.116, 14.665], [-2.098, 3.12, 14.628], [-5.854, 12.9, 14.68], [-6.654, 7.732, 14.147], [0.381, 7.746, 14.149], [2.394, 2.89, 14.129], [-3.786, 10.824, 13.618], [-1.884, 5.885, 13.719], [0.084, 0.957, 13.72], [-1.672, 10.665, 13.37], [0.23, 5.75, 13.403], [-8.882, 10.695, 13.383], [-4.836, 5.663, 13.082], [2.365, 5.685, 13.052], [-6.741, 10.607, 13.01], [-3.363, 7.18, 12.805], [-1.425, 2.262, 12.788], [-5.276, 12.122, 12.757], [-9.094, 8.732, 12.542], [-1.907, 8.722, 12.49], [0.015, 3.803, 12.535], [-6.964, 8.636, 12.198], [0.221, 8.626, 12.206], [2.16, 3.724, 12.184], [-4.826, 8.504, 11.929], [-2.93, 3.585, 11.923], [-6.765, 13.437, 11.929], [-7.158, 6.649, 11.38], [0.05, 6.627, 11.394], [-9.088, 11.552, 11.395], [-2.882, 6.426, 10.871], [-0.948, 1.523, 10.869], [-4.812, 11.349, 10.848], [-7.177, 9.466, 10.228], [0.036, 9.465, 10.232], [1.968, 4.553, 10.228], [-5.033, 9.366, 9.996], [-3.102, 4.453, 9.996], [4.115, 4.453, 9.996], [-10.112, 9.261, 9.728], [-2.895, 9.261, 9.728], [-0.965, 4.348, 9.728], [-1.424, 10.784, 9.438], [0.506, 5.871, 9.438], [-8.641, 10.784, 9.438], [-5.249, 7.405, 9.107], [1.968, 7.405, 9.107], [-7.18, 12.318, 9.107], [-3.124, 7.325, 8.883], [-1.193, 2.412, 8.883], [-5.054, 12.238, 8.883], [-2.916, 12.102, 8.646], [-0.985, 7.188, 8.646], [0.946, 2.275, 8.646], [-3.265, 5.369, 8.083], [3.951, 5.369, 8.083], [-5.196, 10.282, 8.083], [-1.098, 9.999, 7.452], [0.833, 5.086, 7.452], [-8.314, 9.999, 7.452], [-3.331, 8.173, 6.89], [-1.4, 3.26, 6.89], [-5.261, 13.086, 6.89], [-8.413, 8.068, 6.614], [-1.196, 8.068, 6.614], [0.734, 3.155, 6.614], [-6.277, 8.058, 6.505], [0.939, 8.058, 6.505], [2.87, 3.144, 6.505], [-4.723, 9.529, 6.042], [-2.792, 4.616, 6.042], [4.425, 4.616, 6.042], [-3.233, 11.056, 5.957], [-1.303, 6.143, 5.957], [0.628, 1.229, 5.957], [-6.467, 6.242, 5.5], [0.75, 6.242, 5.5], [-8.397, 11.155, 5.5], [-4.422, 5.922, 5.64], [2.795, 5.922, 5.64], [-6.352, 10.836, 5.64], [3.255, 5.678, 16.07], [0.621, 5.02, 15.474], [-1.742, 4.245, 16.929], [0.867, 7.679, 16.721], [-1.917, 7.006, 16.402], [-4.271, 5.498, 15.958], [-1.578, 9.81, 15.473], [-5.64, 7.904, 16.737], [-8.491, 7.189, 16.321], [-5.463, 10.55, 16.048], [-8.245, 10.047, 15.395], [-10.395, 9.363, 16.836], [-7.828, 12.766, 16.682], [0.426, 2.239, 16.307], [-0.799, 0.025, 18.865], [1.797, 3.921, 18.752], [-0.708, 2.777, 18.929], [1.932, 6.764, 18.81], [-0.724, 5.795, 18.832], [-3.537, 4.715, 18.881], [-0.957, 8.518, 18.777], [-3.656, 7.4, 18.806], [-6.341, 6.222, 18.634], [-3.729, 10.067, 18.572], [-6.456, 9.186, 18.863], [-9.014, 7.999, 18.927], [-6.353, 11.96, 18.796], [-9.067, 10.929, 18.77], [3.202, 5.816, 21.143], [0.523, 4.763, 21.143], [-2.156, 3.71, 21.143], [0.451, 7.57, 21.143], [-2.228, 6.518, 21.143], [-4.907, 5.465, 21.143], [-2.301, 9.325, 21.143], [-4.98, 8.272, 21.143], [-7.659, 7.22, 21.143], [-5.052, 11.08, 21.143], [-7.731, 10.027, 21.143], [-10.41, 8.974, 21.143], [-7.804, 12.834, 21.143], [0.596, 1.955, 21.143], [-0.708, 0.025, 23.473], [1.899, 3.886, 23.473], [-0.78, 2.833, 23.473], [1.827, 6.693, 23.473], [-0.852, 5.64, 23.473], [-3.532, 4.587, 23.473], [-0.925, 8.448, 23.473], [-3.604, 7.395, 23.473], [-6.283, 6.342, 23.473], [-3.676, 10.202, 23.473], [-6.355, 9.15, 23.473], [-9.034, 8.097, 23.473], [-6.428, 11.957, 23.473], [-9.107, 10.904, 23.473]]}, "notes_on_the_results": {"warnings": ["The first layer's atoms have moved sideways against one another by 0.6 Å in rms, so that layer has turned or rearranged under the rest of the film, and the results are for that structure. In PET-MAD this placing takes 3.98 J/m² to part, against a median of 3.98 for all 16."]}, "run_times": ["search of a film's placings with PET-MAD (137 atoms): 117 s on 16 vCPUs (AMD EPYC).", "r²SCAN+rVV10 relaxation of a slab, 5 runs (56 to 137 atoms): 62 to 855 s each on 16 vCPUs (AMD EPYC)."]}